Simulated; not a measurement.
{"formula": "TlFeBr4", "space_group": "Pnna", "property": "magnetic ground state among collinear orders", "method": {"name": "r²SCAN+U+rVV10 (U = 2.5 eV on Fe)", "program": "dft", "known_error": "On oxides and halides with a U in our tests, it told rightly whether a magnet has a net moment or is an antiferromagnet in 158 of 184, missed measured ordered moments by 0.3 μB on average, and gave an order to 10 of 11 that really have none. Its competing phases and elements may have used one too. Put on one zero, their energies agreed within 0.13 meV per atom in nine of ten, but about one magnetic run in fifty ended in another state."}, "notes": ["The moments are spins alone, and a site's is that within a sphere whose radius is about 0.4 of its atom's shortest bond.", "A label such as Br1 counts that element's sites, in the structure's order.", "The values with spin–orbit coupling rest on a further run, with no atom moved and the spins started along c. All the others leave it out.", "In our tests on five chlorides and bromides, the gap in r²SCAN with a U was up to 1.5 eV too narrow."], "caution": "Some of these results are doubtful; see the notes after them.", "values": {"magnetic_order": "antiferromagnetic", "kind_of_order_is_decided_in_this_method": true, "net_moment_μB_per_formula_unit": 0.0, "site_moments_μB": {"Fe": [3.89, -3.89], "Br1": [0.13, -0.13], "Br2": [0.13, -0.13]}, "with_spin_orbit": {"sizes_of_spin_moments_μB": {"Fe": 3.88}}, "without_it_on_the_same_k_points": {"sizes_of_spin_moments_μB": {"Fe": 3.89}}, "list_of_orders": [{"order": "the ground state's order (spins opposed in all of the Fe–Fe pairs at 5.23 Å and none at 5.34 Å)", "energy_meV_per_magnetic_atom": -9.1}, {"order": "spins opposed in none of the Fe–Fe pairs at 5.23 Å and all at 5.34 Å", "energy_meV_per_magnetic_atom": -8.7}, {"order": "spins opposed in none of the Fe–Fe pairs at 5.23 Å and half at 5.34 Å", "energy_meV_per_magnetic_atom": -7.1}, {"order": "spins opposed in half of the Fe–Fe pairs at 5.23 Å and none at 5.34 Å", "energy_meV_per_magnetic_atom": -6.6}, {"order": "parallel spins", "energy_meV_per_magnetic_atom": 0}]}, "structure": {"cell": {"a": 7.732, "b": 10.047, "c": 10.108}, "sites": [["Tl", "4d", 0.1695, 0.25, 0.25], ["Fe", "4c", 0.25, 0, 0.6819], ["Br", "8e", 0.0097, 0.0485, 0.8176], ["Br", "8e", 0.1644, 0.6819, 0.9497]], "relaxed_in": "r²SCAN+U+rVV10 (U = 2.5 eV on Fe)", "starting_structure": "a measured one from the Crystallography Open Database"}, "ground_state": {"method": "r²SCAN+U+rVV10", "program": "dft", "energy_above_hull_meV_per_atom": 6}, "notes_on_the_results": {"notes": ["By their coarse meshes of k-points, the list's energies can be several meV off.", "Spins are opposed in all of the Fe–Fe pairs at 5.21 Å and in none at 5.34 Å. The spins form alternating (010) layers, 5.0 Å apart.", "This is the lowest state found from ten collinear starts. The list's distances and energies, per Fe, are from rougher runs with fewer k-points, on the structure relaxed from parallel spins. With the two compared states relaxed and with the full k-points, this state lies 9.3 meV per Fe below parallel spins. The list leaves out further states, from −6.2 up."]}}